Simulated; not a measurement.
{"formula": "BaAl4S7", "space_group": "Pmn2_1", "property": "relaxed structure and formation energy", "method": {"name": "r²SCAN", "program": "dft", "known_error": "On compounds other than oxides and halides in our tests, it missed measured formation enthalpies by 0.06 eV per atom and volumes by 1.6% on average. Its competing phases and elements may have used any of our builds. Put on one zero, their energies agreed within 0.13 meV per atom in nine of ten, but about one magnetic run in fifty ended in another state."}, "notes": ["The hull is built from a list of measured and predicted phases of these elements, in the same method. Most of those were relaxed by a learned potential and then loosely by DFT, which in a few left the potential's cell as it was.", "A label such as Al1 counts that element's sites, in the structure's order.", "The formation energy is relative to bcc Ba, fcc Al and orthorhombic S₈.", "Our list of phases has no other structure of this formula, so none was compared.", "The gap in r²SCAN is typically 20 to 30% too narrow, by our tests."], "values": {"formation_energy_eV_per_atom": -1.531, "energy_above_hull_meV_per_atom": 0, "cohesive_energy_eV_per_atom": 4.62, "band_gap_eV": 3.58, "gap_is_direct": false, "least_direct_gap_eV": 3.79, "density_g_per_cm3": 2.82, "volume_Å3_per_atom": 23.01, "magnetic_order": "none", "dimensions_of_bonding": 3, "is_polar": true, "nearest_neighbours_Å": {"Al–S": 2.21, "Ba–S": 3.4}, "neighbours": {"Ba": "12 S at 3.40 to 3.80 Å [BaS₁₂ anticuboctahedron]", "Al1 and Al2": "4 S at 2.21 to 2.31 Å [AlS₄ tetrahedron, angles 104 to 126°]", "S1, S2 and S3": "2 Al at 2.21 to 2.24 Å (106 to 108° apart) and 2 Ba at 3.40 to 3.80 Å", "S4": "3 Al (1 at 2.30 and 2 at 2.31 Å) and 1 Ba at 3.75 Å"}, "shortest_distances_of_other_pairs_Å": {"Al–Al": 3.56}, "lowest_mixture_of_other_formulas": [{"formula": "BaAl2S4", "space_group": "Cccm", "share_of_atoms": 0.583, "formation_energy_eV_per_atom": -1.736, "structure_is_by_analogy": true}, {"formula": "Al2S3", "space_group": "I4_1/amd", "share_of_atoms": 0.417, "formation_energy_eV_per_atom": -1.244, "structure_is_from": "the Materials Project"}], "energy_above_that_mixture_meV_per_atom": -1}, "measured": ["Measured at 293 K: a = 14.814 Å, b = 6.218 Å and c = 5.891 Å (Revue de Chimie Minerale 20, 329, 1983; COD 1518017). The relaxed volume is 1.8% larger. In the measured cell, the relaxed fractional coordinates put every atom within 0.10 Å of its measured place.", "Measured: volume 22.61 Å³/atom (293 K, diffraction)."], "structure": {"cell": {"a": 14.908, "b": 6.253, "c": 5.924}, "sites": [["Ba", "2a", 0, 0.1566, 0], ["Al", "4b", 0.1194, 0.6711, 0.4009], ["Al", "4b", 0.2479, 0.1848, 0.4179], ["S", "2a", 0, 0.856, 0.5152], ["S", "4b", 0.1168, 0.3283, 0.5058], ["S", "4b", 0.1193, 0.6939, 0.0232], ["S", "4b", 0.2511, 0.1672, 0.0286]], "relaxed_in": "r²SCAN", "before_relaxation": {"source": "a measured one from the Crystallography Open Database", "space_group": "Pmn2_1", "cell": {"a": 14.814, "b": 6.218, "c": 5.891}, "sites": [["Ba", "2a", 0, 0.1676, 0], ["Al", "4b", 0.1192, 0.6732, 0.4119], ["Al", "4b", 0.2483, 0.1861, 0.4278], ["S", "2a", 0, 0.8589, 0.5296], ["S", "4b", 0.1165, 0.3302, 0.5213], ["S", "4b", 0.1182, 0.6934, 0.0339], ["S", "4b", 0.2498, 0.1679, 0.0369]]}}, "notes_on_the_results": {"notes": ["DFT reaches this structure both by itself and after a learned potential has taken the relaxation's first steps. No distortion of lower symmetry was looked for, except any that an order of spins or orbitals brings, so the crystal may be unstable against one.", "Through its 12 S, Ba shares faces with 2 Ba, edges with 2 Ba and 8 Al, and corners with 10 Al. Through its 4 S, Al1 shares edges with 2 Ba, and corners with 3 Ba and 5 Al (Al–S–Al 106 to 109°). Through its 4 S, Al2 shares edges with 2 Ba, and corners with 2 Ba and 6 Al (Al–S–Al 108 to 109°).", "No moments survive from a start with parallel spins.", "The band gap is indirect, from the zone-boundary point k = (0.5, 0, 0.5) to Γ. The least direct gap lies at Γ. Here k is in the reciprocal axes of the conventional cell."]}, "run_times": {"relaxation_and_ground_state": ["r²SCAN single point, 2 runs (24 atoms, 18 k-points, spin-polarised): 30 to 37 s each on 4 vCPUs (AMD EPYC).", "r²SCAN single point (24 atoms, 80 k-points): 13 s on 16 vCPUs (AMD EPYC).", "r²SCAN relaxation (24 atoms, 18 k-points, 5 steps): 6 s on 16 vCPUs (AMD EPYC).", "r²SCAN relaxation (24 atoms, 12 k-points, 5 steps): 28 s on 4 vCPUs (AMD EPYC).", "r²SCAN single point with band energies, 2 runs (24 atoms, 18 k-points): 11 s (bands at 16 k-points) and 16 s (bands at 48 k-points) on 16 vCPUs (AMD EPYC).", "Together these used 19 vCPU-minutes."]}}